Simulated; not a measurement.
{"formula": "Tl2Po3", "space_group": "C2/c", "property": "Bader charges", "method": {"name": "r²SCAN+rVV10, with Bader's analysis of the density", "program": "our DFT code", "known_error": "In our tests on over 100 crystals, our DFT code's and VASP's mean charges of an element differed by 0.01 e in the median, and by about 0.3 e at most, in perchlorates, where our DFT code's match a calculation with all the electrons."}, "notes": ["A Bader charge is not an oxidation state: in a salt it's usually smaller, and in an alloy it also counts how the atoms share the space.", "Our own script averages the atoms' charges, and gives any maximum of the density on a bond between two like atoms of a non-metal or metalloid to those atoms.", "The values leave out spin–orbit coupling.", "The remaining notes are on the crystal's structure and ground state.", "Nearly all the compounds of Po from which the hull is built are copies of like elements' compounds, so a missing competing phase is likelier than usual.", "Without spin–orbit coupling, the gap in r²SCAN+rVV10 of a compound of Pb, Bi or Po can be far wider than the real one, as it is in PbTe and Bi₂Te₃.", "With spin–orbit coupling a gap in r²SCAN+rVV10 is usually too narrow, so it needn't be nearer the real one than the gap without."], "structure": {"cell": {"a": 13.592, "b": 6.591, "c": 8.28, "beta": 105.2}, "sites": [["Tl", "8f", 0.1061, 0.1464, 0.439], ["Po", "4e", 0, 0.6402, 0.25], ["Po", "8f", 0.1791, 0.3647, 0.0843]], "relaxed_in": "r²SCAN+rVV10", "starting_structure": "a guess, made by putting other elements into another crystal's structure, with its cell estimated from like compounds, by learned potentials and a fit to DFT's volumes"}, "values": {"mean_charges_e": {"Tl": 0.37, "Po": -0.25}, "mean_basin_volumes_Å3": {"Tl": 31.6, "Po": 38.6}}, "ground_state": {"method": "r²SCAN+rVV10", "program": "our DFT code", "energy_above_hull_meV_per_atom": 8, "magnetic_order": "none"}, "notes_on_the_results": {"notes": ["The remaining notes are on the crystal's structure and ground state.", "Spin–orbit coupling takes the ground state's density of states at the Fermi level from 0.00 to 0.02 per eV per atom."]}, "run_times": {"this_property": ["Our DFT code, r²SCAN+rVV10 single point with Bader charges (10 atoms, 120 k-points): 20 s on 16 vCPUs (AMD EPYC)."]}}